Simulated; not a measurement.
{"formula": "V4AlC2P", "space_group": "P-6m2", "property": "relaxed structure and formation energy", "method": {"name": "r²SCAN", "program": "dft", "known_error": "On alloys and other crystals with few anions or none in our tests, it missed measured formation enthalpies by 0.05 eV per atom and volumes by 1.5% on average. Its competing phases and elements may have used any of our builds. Put on one zero, their energies agreed within 0.13 meV per atom in nine of ten, but about one magnetic run in fifty ended in another state."}, "notes": ["A learned potential took the relaxation's first steps, and DFT finished it. No distortion of lower symmetry was looked for, except any that an order of spins or orbitals brings, so the crystal may be unstable against one.", "The hull is built from a list of measured and predicted phases of these elements, in the same method. Most of those were relaxed by a learned potential and then loosely by DFT, which in a few left the potential's cell as it was.", "In our tests the cohesive energies of 22 transition metals missed by 0.4 eV per atom on average, and a compound carries its elements' errors in proportion.", "The states at the Fermi level are averaged over about 0.1 eV.", "A label such as V1 counts that element's sites, in the structure's order.", "Our list of phases has no other structure of this formula, so none was compared."], "values": {"formation_energy_eV_per_atom": -0.685, "energy_above_hull_meV_per_atom": 26, "cohesive_energy_eV_per_atom": 5.8, "band_gap_eV": 0.0, "states_at_fermi_level_per_eV_per_atom": 0.41, "unenhanced_sommerfeld_coefficient_mJ_per_K2_per_mol_of_atoms": 0.98, "density_g_per_cm3": 5.18, "volume_Å3_per_atom": 11.46, "magnetic_order": "none", "dimensions_of_bonding": 3, "is_polar": false, "nearest_neighbours_Å": {"V–C": 2.01, "V–P": 2.38, "V–Al": 2.74}, "neighbours": {"V1": "3 C at 2.07 Å, 3 P at 2.38 Å and 10 V (3 at 2.78, 6 at 2.97 and 1 at 3.31 Å) [VC₃P₃ octahedron, angles 77 to 95°]", "V2": "3 C at 2.01 Å, 3 Al at 2.74 Å and 9 V (3 at 2.78 and 6 at 2.97 Å)", "Al": "6 V at 2.74 Å and 6 Al at 2.97 Å [anticuboctahedron]", "C": "6 V (3 at 2.01 and 3 at 2.07 Å)", "P": "6 V at 2.38 Å"}, "lowest_mixture_of_other_formulas": [{"formula": "V12Al3C8", "space_group": "P6_3/mcm", "share_of_atoms": 0.605, "formation_energy_eV_per_atom": -0.636, "structure_is_from": "the Materials Project"}, {"formula": "V18C2P9", "space_group": "Pmma", "share_of_atoms": 0.254, "formation_energy_eV_per_atom": -0.889, "structure_is_from": "the Materials Project"}, {"formula": "AlP", "space_group": "F-43m", "share_of_atoms": 0.092, "formation_energy_eV_per_atom": -0.746, "structure_is_from": "the Materials Project"}, {"formula": "V6C5", "space_group": "P3_112", "share_of_atoms": 0.048, "formation_energy_eV_per_atom": -0.662, "structure_is_from": "the Materials Project"}], "energy_above_that_mixture_meV_per_atom": 26}, "structure": {"cell": {"a": 2.975, "c": 11.959}, "sites": [["V", "2g", 0, 0, 0.3617], ["V", "2h", "1/3", "2/3", 0.1785], ["Al", "1a", 0, 0, 0], ["C", "2i", "2/3", "1/3", 0.2657], ["P", "1d", "1/3", "2/3", 0.5]], "relaxed_in": "r²SCAN", "before_relaxation": {"source": "a calculated one from the Open Quantum Materials Database", "space_group": "P-6m2", "cell": {"a": 2.983, "c": 12.009}, "sites": [["V", "2g", 0, 0, 0.3611], ["V", "2h", "1/3", "2/3", 0.1785], ["Al", "1a", 0, 0, 0], ["C", "2i", "2/3", "1/3", 0.2659], ["P", "1d", "1/3", "2/3", 0.5]]}}, "notes_on_the_results": {"notes": ["Through its 3 C and 3 P, V1 shares a face with 1 V, edges with 9 V, and corners with 9 V (V–C/P–V 138 to 178°). Through its 3 C, V2 shares edges with 3 V, and corners with 9 V (V–C–V 95 to 178°). That count leaves out Al.", "The formation energy is relative to bcc V, fcc Al, graphite and black P (measured enthalpies usually start from red P or else from white P, which lies higher).", "No lower state came from starting with parallel or opposed spins."]}, "run_times": {"relaxation_and_ground_state": ["The learned potential PET-OMat, first guess at the structure, which DFT may not use (8 atoms): 11 s on 4 vCPUs (AMD EPYC).", "r²SCAN single point, 11 runs: from 8 s (8 atoms, 432 k-points, light settings) to 24 s (16 atoms, 288 k-points, spin-polarised, light settings) on 4 vCPUs (AMD EPYC), summing to 2.5 min.", "r²SCAN single point (16 atoms, 288 k-points, spin-polarised, light settings): 11 s on 16 vCPUs (AMD EPYC).", "r²SCAN relaxation (8 atoms, 588 k-points, 6 steps): 24 s on 4 vCPUs (AMD EPYC).", "r²SCAN relaxation (8 atoms, 1,445 k-points, 4 steps): 12 s on 16 vCPUs (AMD EPYC).", "r²SCAN single point with band energies (8 atoms, 676 k-points, bands at 216 k-points): 24 s on 4 vCPUs (AMD EPYC).", "Together these used 20 vCPU-minutes."]}}